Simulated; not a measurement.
{"formula": "C14H6Dy2K2O18", "space_group": "P-1", "property": "refractive index and optical absorption", "method": {"name": "r²SCAN+rVV10 by independent particles, moved to HSE06's gap, without excitons, local fields, phonons or spin–orbit coupling", "program": "our DFT code"}, "notes": ["Local fields, which are strong in a molecule or a molecular ion, would lower the index most along its bonds, and can halve the birefringence, though they hardly changed a carbonate's. The 4f electrons of Dy are held in the core, so every transition from or to them is missing, and the real crystal can absorb light below these onsets.", "Coordinates of k are in the reciprocal axes of the conventional cell.", "The remaining notes are on the crystal's structure and ground state.", "Dy is calculated as trivalent, with its 4f electrons held in the core, so their moment and levels are left out. Its PAW file is pslibrary's, regenerated with an added f projector that was set by agreement with VASP.", "The gap in r²SCAN+rVV10 is usually too narrow, but the 4f levels that are left out, above all Pr's and Tb's, can really lie inside a wide gap, and make the real one narrower still."], "structure": {"cell": {"a": 6.595, "b": 7.467, "c": 10.795, "alpha": 100.51, "beta": 103.16, "gamma": 106.97}, "sites": [["K", "2i", 0.1271, 0.3745, 0.3956], ["Dy", "2i", 0.1336, 0.8467, 0.2464], ["H", "2i", 0.1367, 0.1748, 0.1101], ["H", "2i", 0.3667, 0.2298, 0.2248], ["H", "2i", 0.4388, 0.7857, 0.9363], ["C", "2i", 0.0316, 0.4373, 0.0449], ["C", "2i", 0.2926, 0.4793, 0.7261], ["C", "2i", 0.3659, 0.1306, 0.8062], ["C", "2i", 0.399, 0.4858, 0.8671], ["C", "2i", 0.4336, 0.3242, 0.904], ["C", "2i", 0.4655, 0.6599, 0.9643], ["C", "2i", 0.4835, 0.0995, 0.5085], ["O", "2i", 0.0071, 0.2658, 0.9878], ["O", "2i", 0.1019, 0.5149, 0.1662], ["O", "2i", 0.1083, 0.3442, 0.6627], ["O", "2i", 0.1616, 0.0349, 0.7565], ["O", "2i", 0.2116, 0.1378, 0.1853], ["O", "2i", 0.3057, 0.1011, 0.4366], ["O", "2i", 0.3648, 0.7586, 0.4078], ["O", "2i", 0.3852, 0.6102, 0.6792], ["O", "2i", 0.4819, 0.927, 0.2152]], "relaxed_in": "r²SCAN+rVV10", "starting_structure": "a measured one from the Crystallography Open Database"}, "values": {"refractive_index_at_long_wavelengths": 1.7, "electronic_permittivity": 2.9, "refractive_index_at_589_nm": 1.73, "refractive_index_at_589_nm_by_polarisation": {"at 36° from a": 1.63, "at 20° from b": 1.72, "at 53° from c": 1.84}, "birefringence_at_long_wavelengths": 0.196, "birefringence_at_589_nm": 0.215, "abbe_number": 32, "onset_of_direct_absorption_at_1_per_μm_eV": 4.53, "onset_above_band_gap_eV": 0.01, "onset_of_direct_absorption_at_10_per_μm_eV": 5.03, "direct_absorption_at_589_nm_per_μm": 0, "efficiency_of_an_ideal_solar_cell_0.5_μm_thick_by_direct_absorption_percent": 0.0}, "ground_state": {"method": "r²SCAN+rVV10", "program": "our DFT code", "energy_above_hull_meV_per_atom": 98, "magnetic_order_without_4f_moments": "none"}, "notes_on_the_results": {"notes": ["Every transition is moved up by 1.05 eV, which makes the least direct gap 4.53 eV, as in HSE06. That is also its band gap, to within 0.02 eV.", "The transition across r²SCAN+rVV10's least direct gap, at the zone-boundary point k = (0, 0, 0.5), is weak: its Kane energy 2|p|²/m is 0.25 eV, as a mean over polarisations. The first transition at that point whose mean Kane energy is 1 eV or more lies 1.08 eV higher.", "Some polarisation reaches 1 per μm at 4.53 eV, and at 4.99 eV all of them do, a spread of 0.47 eV. The first polarisation lies at 50° from a and the last at 54° from b, 47° apart.", "Up to 12 eV, the mean ε₂, smoothed, has 7 peaks, of which the lowest in energy and the most prominent are 1.8 at 5.1 eV, 2.3 at 5.6 eV, 1.8 at 7.6 eV and 2.1 at 10.3 eV.", "The onsets share the error of HSE06's gap. In our tests on crystals other than halides to which it gave 4 to 6 eV, HSE06 missed 14 measured band gaps by 0.4 eV on average, nearly always too narrow, and 28 edges of absorption by as much, either way."], "on_the_method": {"known_error": "We have no test with 4f electrons held in the core, and in our tests on 54 other crystals with direct gaps over 1.2 eV, it missed the refractive index measured below the gap by 3% on average."}}, "run_times": {"this_property": ["Our DFT code, HSE06 single point with band energies (42 atoms, 18 k-points, bands at 7 k-points): 6.4 min on 16 vCPUs (AMD EPYC).", "Our DFT code, r²SCAN+rVV10 single point with independent-particle optics, 2 runs (42 atoms, 40 k-points): 38 s (1 k-point for the optics, 72 empty bands) and 6.7 min (120 empty bands) on 16 vCPUs (AMD EPYC).", "Together these used 3.7 vCPU-hours."]}}